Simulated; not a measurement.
{"formula": "Y5IrZn4", "space_group": "P4/mmm", "property": "orbital make-up of the electronic states", "method": {"name": "r²SCAN, with Löwdin's projections of the states", "program": "our DFT code", "known_error": "In our tests on 61 crystals, our DFT code and VASP agreed within 0.05 eV on a centre and 1 point on a share nine times in ten, but another choice of orbitals often changes a share by 10 to 60% of itself, and typically moves a centre by 0.1 eV, or by 0.3 for an early metal's d and 0.7 for a metal's p."}, "notes": ["Our DFT code projects the states on free atoms' orbitals, made orthogonal by Löwdin's method, and our own script averages over energy, so counts and shares are approximate.", "A shell's centre is the mean energy of the middle 80% of its filled states, over all its element's atoms, and its marks are the means around their 10% and 90% points. Its count includes its share of the bonds, so a formally empty shell has one too.", "In our tests against measurement (in arXiv:1505.05245 and arXiv:2007.11150), r²SCAN put the d states of Zn and Cd 1.6 to 3.2 eV too high.", "Energies are from the Fermi level, and states are counted down to −12 eV, or −17 for Y 4d and Zn 3d. A shell may have gaps between its marks, so its centre is a mean and needn't be a level. Weight in a distant band can pull a mark far out, and the centre too.", "Densities of states are of both spins, and are converged to about 5%, except beside narrow peaks and in dips. Those at the Fermi level are averaged over about 0.1 eV, so beside a steep edge they take in its tail.", "The rest of the states lies in shells that aren't named, such as most elements' outer s, or in no orbital, as between the atoms. Most metals' empty p shells aren't projected on, so their neighbours' counts and shares take in part of that weight.", "The d shell of Y is wide enough to take in part of the neighbours' states, so its weight in the filled states and at the Fermi level can be too high.", "These states are calculated without spin–orbit coupling, which would split Ir 5d."], "values": {"filled_shells": {"Y 4d": {"electrons_per_atom": 2.4, "centre_eV": -1.95, "lower_mark_eV": -4.6, "upper_mark_eV": -0.3}, "Ir 5d": {"electrons_per_atom": 8.1, "centre_eV": -2.46, "lower_mark_eV": -3.4, "upper_mark_eV": -1.3}, "Zn 3d": {"electrons_per_atom": 9.9, "centre_eV": -7.23, "lower_mark_eV": -7.3, "upper_mark_eV": -7.1}}, "states_at_the_fermi_level_per_eV_per_atom": 0.73, "mean_states_per_eV_per_atom_in_ranges_from_the_fermi_level": {"−1.5 to 0 eV": 0.64, "−0.3 to 0 eV": 0.64, "0 to 0.3 eV": 0.78, "0 to 1.5 eV": 0.6}, "shares_at_the_fermi_level_percent": {"Y 4d": 67, "Ir 5d": 8, "Zn 3d": 1, "the rest": 24}, "states_at_the_fermi_level_per_eV_per_atom_of_its_element": {"Y 4d": 0.99, "Ir 5d": 0.59, "Zn 3d": 0.019}}, "structure": {"cell": {"a": 3.527, "c": 17.714}, "sites": [["Y", "1a", 0, 0, 0], ["Y", "2g", 0, 0, 0.2033], ["Y", "2g", 0, 0, 0.4079], ["Ir", "1d", 0.5, 0.5, 0.5], ["Zn", "2h", 0.5, 0.5, 0.1018], ["Zn", "2h", 0.5, 0.5, 0.3023]], "relaxed_in": "r²SCAN", "starting_structure": "a calculated one from the Alexandria database"}, "ground_state": {"method": "r²SCAN", "program": "our DFT code", "energy_above_hull_meV_per_atom": 27, "magnetic_order": "none"}, "notes_on_the_results": {"notes": ["Within 1.5 eV of the Fermi level the density of states, per eV and atom and averaged over about 0.1 eV, is highest (1.12) at the upper end of that range. Within 1.5 eV of the Fermi level it is lowest (0.38) at +1.00 eV."]}, "run_times": {"this_property": ["Our DFT code, r²SCAN single point with density of states (10 atoms, 300 k-points, 1,444-point k-mesh for the density of states): 18 s on 16 vCPUs (AMD EPYC)."]}}